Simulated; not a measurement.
{"formula": "C6H10N4O8S2Zn", "space_group": "P-1", "property": "relaxed structure and formation energy", "method": {"name": "r²SCAN+rVV10", "program": "dft", "known_error": "On molecular and organic crystals with hydrogen in our tests, none with a Hubbard U, it put 14 formation energies 0.1 eV per atom below their measured enthalpies, and made volumes 5% too small, on average. Its competing phases and elements may have used any of our builds. Put on one zero, their energies agreed within 0.13 meV per atom in nine of ten, but about one magnetic run in fifty ended in another state."}, "notes": ["The hull is built from a list of measured and predicted phases of these elements, in the same method. Most of those were relaxed by a learned potential and then loosely by DFT, which in a few left the potential's cell as it was.", "The formation energy leaves out zero-point energy, which matters with so much hydrogen, and in our tests those of compounds rich in N–H bonds lay 0.06 to 0.19 eV per atom below their measured enthalpies.", "An organic compound can lie far above the hull and still keep, since its bonds change only over high barriers.", "The groups are judged by their atoms' distances, and leave out bonds to metals.", "A label such as C1 counts that element's sites, in the structure's order.", "The formation energy is relative to hcp Zn, graphite, O₂ molecules, N₂ molecules, H₂ molecules and orthorhombic S₈.", "Our list of phases has no other structure of this formula, so none was compared.", "The gap in r²SCAN+rVV10 is typically 20 to 30% too narrow, by our tests."], "structure": {"cell": {"a": 7.04, "b": 7.286, "c": 7.344, "alpha": 61.26, "beta": 67.01, "gamma": 71.6}, "sites": [["Zn", "1a", 0, 0, 0], ["C", "2i", 0.1872, 0.8226, 0.6466], ["C", "2i", 0.2852, 0.8785, 0.4246], ["C", "2i", 0.3196, 0.085, 0.341], ["O", "2i", 0.0502, 0.3111, 0.8734], ["O", "2i", 0.194, 0.5762, 0.4044], ["O", "2i", 0.2922, 0.8866, 0.0702], ["O", "2i", 0.444, 0.3674, 0.7607], ["N", "2i", 0.1631, 0.9837, 0.6958], ["N", "2i", 0.2461, 0.1402, 0.5082], ["H", "2i", -0.0037, 0.3979, 0.7488], ["H", "2i", 0.1323, 0.6773, 0.7713], ["H", "2i", 0.198, 0.3256, 0.827], ["H", "2i", 0.2405, 0.2861, 0.4995], ["H", "2i", 0.3901, 0.1909, 0.1781], ["S", "2i", 0.338, 0.7318, 0.2756]], "relaxed_in": "r²SCAN+rVV10", "before_relaxation": {"source": "a measured one from the Crystallography Open Database", "space_group": "P-1", "cell": {"a": 7.211, "b": 7.381, "c": 7.399, "alpha": 61.43, "beta": 66.1, "gamma": 71.15}, "sites": [["Zn", "1a", 0, 0, 0], ["C", "2i", 0.1891, 0.8205, 0.6442], ["C", "2i", 0.283, 0.8756, 0.4231], ["C", "2i", 0.3173, 0.0761, 0.3408], ["O", "2i", 0.0607, 0.304, 0.8719], ["O", "2i", 0.1998, 0.5718, 0.4057], ["O", "2i", 0.2831, 0.879, 0.0748], ["O", "2i", 0.4495, 0.3604, 0.7732], ["N", "2i", 0.1652, 0.9794, 0.6944], ["N", "2i", 0.2471, 0.1331, 0.5053], ["H", "2i", 0.012, 0.382, 0.773], ["H", "2i", 0.1489, 0.6915, 0.7425], ["H", "2i", 0.179, 0.314, 0.84], ["H", "2i", 0.2529, 0.2531, 0.4931], ["H", "2i", 0.3782, 0.1571, 0.197], ["S", "2i", 0.3348, 0.7286, 0.2738]]}}, "values": {"formation_energy_eV_per_atom": -0.621, "energy_above_hull_meV_per_atom": 205, "cohesive_energy_eV_per_atom": 4.47, "band_gap_eV": 5.18, "gap_is_direct": false, "least_direct_gap_eV": 5.19, "density_g_per_cm3": 2.19, "volume_Å3_per_atom": 9.68, "magnetic_order": "none", "covalent_groups_of_non_metals_per_formula_unit": {"C3H3N2O3S": 2, "H2O": 2}, "dimensions_of_bonding": 1, "is_polar": false, "nearest_neighbours_Å": {"O–H": 0.97, "N–H": 1.02, "C–H": 1.08, "C–N": 1.33, "C–C": 1.39, "O–S": 1.45, "Zn–O": 2.09}, "neighbours": {"Zn": "4 O (2 at 2.09 and 2 at 2.13 Å) and 2 N at 2.12 Å [ZnO₄N₂ octahedron]", "C1 and C3": "1 H at 1.08 Å, 1 N at 1.33 to 1.34 Å and 1 C at 1.39 to 1.40 Å (N–C–C 106 to 110°)", "C2": "2 C at 1.39 and 1.40 Å (106° apart) and 1 S at 1.74 Å", "O1": "2 H at 0.97 and 0.98 Å (108° apart) and 1 Zn at 2.09 Å", "O2 and O4": "1 S at 1.45 to 1.47 Å", "O3": "1 S at 1.47 Å and 1 Zn at 2.13 Å (S–O–Zn 129°)", "N1": "1 C at 1.33 Å, 1 N at 1.35 Å (C–N–N 106°) and 1 Zn at 2.12 Å", "N2": "1 H at 1.02 Å, 1 C at 1.34 Å and 1 N at 1.35 Å (C–N–N 112°)", "H1": "1 O at 0.97 Å, facing 1 O at 1.98 Å (O–H···O 146°)", "H2 and H5": "1 C at 1.08 Å", "H3": "1 O at 0.98 Å, facing 1 O at 1.69 Å (O–H···O 174°)", "H4": "1 N at 1.02 Å, facing 1 O at 1.84 Å (N–H···O 160°)", "S": "3 O (1 at 1.45 and 2 at 1.47 Å) and 1 C at 1.74 Å"}, "lowest_mixture_of_other_formulas": [{"formula": "NH4HCO3", "space_group": "Pccn", "share_of_atoms": 0.484, "formation_energy_eV_per_atom": -0.965, "structure_is_from": "the Materials Project"}, {"formula": "C3H3O3N3", "space_group": "C2/c", "share_of_atoms": 0.323, "formation_energy_eV_per_atom": -0.711, "structure_is_from": "the Materials Project"}, {"formula": "ZnS", "space_group": "F-43m", "share_of_atoms": 0.065, "formation_energy_eV_per_atom": -0.973, "structure_is_from": "the Materials Project"}, {"formula": "CO2", "space_group": "Pa-3", "share_of_atoms": 0.048, "formation_energy_eV_per_atom": -1.384, "structure_is_from": "the Materials Project"}, {"formula": "C", "share_of_atoms": 0.048}, {"formula": "S", "share_of_atoms": 0.032}], "energy_above_that_mixture_meV_per_atom": 205}, "measured": ["Measured at 298 K: a = 7.211 Å, b = 7.381 Å, c = 7.399 Å, α = 61.43°, β = 66.10° and γ = 71.15° (Fernando et al., CrystEngComm, 2011; COD 7207135). The relaxed volume is 3.8% smaller. In the measured cell, the relaxed fractional coordinates put every atom but H within 0.10 Å of its measured place, and every H within 0.26 Å. A measured place of H is often rough, above all where it was found with X-rays, which hardly see H and put it too near the atom that it is bonded to.", "Measured: volume 10.07 Å³/atom (298 K, diffraction)."], "notes_on_the_results": {"notes": ["DFT reaches this structure both by itself and after a learned potential has taken the relaxation's first steps. No distortion of lower symmetry was looked for, except any that an order of spins or orbitals brings, so the crystal may be unstable against one.", "Through its 4 O and 2 N, Zn shares corners with 2 S. Through its 3 O, S shares a corner with 1 Zn. That count leaves out C.", "The strongest bonds, judged by their lengths, form chains, and the shortest contact between those is O–H at 1.69 Å. Between atoms other than H it is O–O at 2.67 Å.", "The relaxed crystal is itself among the listed phases, and the Materials Project or the COD lists a sample in its space group.", "No moments survive from a start with parallel spins.", "The band gap is indirect, from a point near k = (0.4, 0.45, 0.24) to a point near k = (0.46, 0.21, −0.02). The least direct gap lies at the zone-boundary point k = (0.5, 0.5, 0). Here k is in the reciprocal axes of the conventional cell."]}, "run_times": {"relaxation_and_ground_state": ["The learned potential PET-MAD, first guess at the structure, which DFT may not use (31 atoms): 15 s on 4 vCPUs (Intel Xeon).", "r²SCAN+rVV10 single point, 2 runs (31 atoms, 36 k-points, spin-polarised): 10 to 11 s each on 16 vCPUs (AMD EPYC).", "r²SCAN+rVV10 relaxation, 4 runs (31 atoms): from 12 s (3×3×3 k-mesh, 5 steps) to 25 s (150 k-points, 2 steps) on 16 vCPUs (AMD EPYC), summing to 72 s.", "r²SCAN+rVV10 single point with band energies, 3 runs (31 atoms, 36 k-points): from 7 s (bands at 15 k-points) to 21 s (bands at 156 k-points) on 16 vCPUs (AMD EPYC), summing to 37 s.", "Together these used 36 vCPU-minutes."]}}